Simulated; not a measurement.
{"formula": "Sc3AlO", "space_group": "Cmcm", "property": "surface energy and work function", "of": {"face": "(0 1 0)", "termination": "half a plane of O, with Sc at 0.44 Å beneath it as cut"}, "method": {"name": "r²SCAN on a slab", "program": "dft", "known_error": "In our r²SCAN tests, work functions were 0.2 eV too low on average and up to 0.7 (37 faces of 16 crystals), and five elements' mean surface energies within 21% of measurement; compounds' are untested."}, "notes": ["The surface stress is rough: in our test on one face of a metal, it went from 0.8 to 1.9 N/m with the mesh and the thickness.", "The cut leaves half of one plane on each side, and a face that ends in a whole plane can have very different values.", "The cut breaks 33.8 Sc–Sc (2.99 to 3.14 Å), 20.3 Sc–O (2.23 to 2.27 Å) and 6.8 Sc–Al (3.38 Å) bonds per nm², for the two new faces together.", "The slab is bare and stoichiometric. A learned potential (PET-OMat) chose its cut and starting positions, from which r²SCAN relaxed it. A reconstruction may have been missed, and no other thickness was tried."], "structure": {"cell": {"a": 3.318, "b": 11.557, "c": 8.924}, "sites": [["Sc", "4c", 0, 0.0379, 0.25], ["Sc", "8f", 0, 0.3741, 0.0391], ["Al", "4c", 0, 0.7455, 0.25], ["O", "4a", 0, 0, 0]], "relaxed_in": "r²SCAN", "starting_structure": "a calculated one from the Alexandria database", "slab": {"atoms": 60, "thickness_A": 17.3, "surface_cell": {"a": 6.64, "b": 8.92, "gamma": 90.0}}}, "values": {"surface_energy_J_per_m2": 1.47, "work_function_eV": 3.19, "tensile_surface_stress_averaged_over_directions_N_per_m": 0.2, "outer_atoms_move_out_from_slab_middle_A": {"O": -0.28}}, "ground_state": {"method": "r²SCAN", "program": "dft", "energy_above_hull_meV_per_atom": 39, "magnetic_order": "none"}, "notes_on_the_results": {"notes": ["The remaining notes are on the crystal's structure and ground state.", "The crystal lies 39 meV per atom above another structure of this formula, one from OQMD in space group Pm-3m."]}, "run_times": {"this_property": ["The learned potential PET-OMat, first guess at the structure, which DFT may not use (10 atoms): 13 s on 4 vCPUs (AMD EPYC).", "The learned potential PET-OMat, screening and relaxations of candidate slabs, 3 runs (at most 112 atoms): from 54 s (1 face) to 5.5 min (14 faces) on 16 vCPUs (AMD EPYC), summing to 7.6 min.", "r²SCAN relaxation in a fixed cell, 3 runs (cell with vacuum, 5 steps): from 40 s (20 atoms, 66 k-points) to 73 s (60 atoms, 30 k-points) on 16 vCPUs (AMD EPYC), summing to 2.6 min.", "r²SCAN single point, 6 runs: from 19 s (10 atoms, 1,224 k-points) to 92 s (60 atoms, 63 k-points, cell with vacuum) on 16 vCPUs, summing to 4.7 min.", "Together these used 4.0 vCPU-hours.", "These runs were for 3 cuts of its faces together."]}}